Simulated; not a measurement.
{"formula": "Hf2NbMn8Al", "space_group": "P3m1", "property": "electric field gradients and quadrupole couplings", "method": {"name": "r²SCAN", "program": "dft", "known_error": "In our tests on 74 crystals, none a known magnet or with a U, 83 quadrupole couplings lay typically 10% from the measured ones, but small ones can be far off, and in four salts with nearly degenerate d orbitals Fe's Mössbauer splittings were mostly 1.6 to 3 times too large."}, "notes": ["The gradients are for atoms at rest. Vzz is the tensor's principal value of largest size. A coupling is the size of eQVzz/h, for the isotope's tabulated quadrupole moment Q (Stone, IAEA, INDC(NDS)-0833, 2021). A site's number counts its element's sites in the structure's order.", "Spin–orbit coupling is left out, which can move the gradients at and beside Hf. In our tests it moved some heavy elements' by next to nothing, and Bi's in Bi₂Se₃ by over half.", "The remaining notes are on the crystal's structure and ground state.", "r²SCAN can give a metal moments that are too large, or that the real one lacks, and can choose the wrong order.", "r²SCAN's large moments on Mn made several metals' volumes over 5% too large in our tests."], "caution": "Some of these results are doubtful; see the notes after them.", "structure": {"cell": {"a": 5.06, "c": 8.081}, "sites": [["Hf", "1a", 0, 0, 0], ["Hf", "1b", "1/3", "2/3", 0.4928], ["Nb", "1a", 0, 0, 0.638], ["Mn", "1c", "2/3", "1/3", 0.0674], ["Mn", "1c", "2/3", "1/3", 0.5684], ["Mn", "3d", 0.4953, 0.5047, 0.8158], ["Mn", "3d", 0.8385, 0.1615, 0.3157], ["Al", "1b", "1/3", "2/3", 0.1261]], "relaxed_in": "r²SCAN", "starting_structure": "a calculated one, made by putting other elements into a structure from the Materials Project or the Crystallography Open Database and relaxing it with the learned potential PET-OMat"}, "values": {"sites": {"Hf1": {"Vzz_1e21_V_per_m2": -11.5, "asymmetry": 0.44, "isotope": "177Hf", "quadrupole_coupling_size_MHz": 935, "highest_NQR_line_MHz": 196}, "Hf2": {"Vzz_1e21_V_per_m2": -4.46, "asymmetry": 0.63, "isotope": "177Hf", "quadrupole_coupling_size_MHz": 363, "highest_NQR_line_MHz": 74.6}, "Nb": {"Vzz_1e21_V_per_m2": -2.37, "asymmetry": 0.08, "isotope": "93Nb", "quadrupole_coupling_size_MHz": 18.3, "highest_NQR_line_MHz": 3.05}, "Mn1": {"Vzz_1e21_V_per_m2": -3.7, "asymmetry": 0.13, "isotope": "55Mn", "quadrupole_coupling_size_MHz": 29.5, "highest_NQR_line_MHz": 8.84}, "Mn2": {"Vzz_1e21_V_per_m2": -3.03, "asymmetry": 0.34, "isotope": "55Mn", "quadrupole_coupling_size_MHz": 24.1, "highest_NQR_line_MHz": 7.08}, "Mn3": {"Vzz_1e21_V_per_m2": 2.54, "asymmetry": 0.19, "isotope": "55Mn", "quadrupole_coupling_size_MHz": 20.2, "highest_NQR_line_MHz": 6.02}, "Mn4": {"Vzz_1e21_V_per_m2": -2.9, "asymmetry": 0.74, "isotope": "55Mn", "quadrupole_coupling_size_MHz": 23.2, "highest_NQR_line_MHz": 6.4}, "Al": {"Vzz_1e21_V_per_m2": 0.89, "asymmetry": 0.96, "Vzz_axis": "at right angles to c", "isotope": "27Al", "quadrupole_coupling_size_MHz": 3.16, "highest_NQR_line_MHz": 0.841}}}, "ground_state": {"method": "r²SCAN", "program": "dft", "energy_above_hull_meV_per_atom": 35, "magnetic_order": "antiferromagnetic"}, "notes_on_the_results": {"notes": ["By Löwdin's projections, Al's p orbital along the axis of Vzz holds 0.91 electrons, and the two across it 0.96 each on average. These counts move charge from anions to cations, so they compare only between sites with like neighbours, and to about 0.03 electron. In our tests an imbalance of under 0.2 electron followed the gradient poorly.", "At Hf1, Hf2, Nb, Mn1, Mn2, Mn3 and Mn4, a coarser mesh of k-points may change the gradient by up to a quarter, or by 0.04 × 10²¹ V/m² where it is small.", "The gradients are those of the magnetic state, whose order, uneven filling of the orbitals or slight distortion can give a site a gradient or an asymmetry that the structure's symmetry forbids. Where it makes a site's atoms differ, the largest is given. Vzz runs from +2.25 to +2.54 at Mn3 and from −2.90 to −2.76 at Mn4. An NQR line leaves out the hyperfine field of that order, which would split it.", "Where the asymmetry is near 1, Vzz's sign and axis say little.", "The remaining notes are on the crystal's structure and ground state.", "In its magnetic order, a distortion strains the crystal by up to 1.4% and shifts atoms by up to 0.07 Å, which is averaged out in the structure that is given."]}, "run_times": {"this_property": ["r²SCAN single point with electric field gradients, 2 runs (24 atoms, spin-polarised): 3.1 min (240 k-points) and 15 min (512 k-points) on 16 vCPUs (AMD EPYC).", "r²SCAN single point (24 atoms, 240 k-points, spin-polarised): 4.0 min on 16 vCPUs (AMD EPYC).", "Together these used 5.8 vCPU-hours."]}}